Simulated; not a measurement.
{"formula": "AuAlSe2", "space_group": "Ibam", "property": "point defect", "of": {"defect": "Au vacancy"}, "method": {"name": "HSE06 supercell at one k-point, with the atoms held where r²SCAN+rVV10 left them after a search in PBEsol, and corrected for its size", "program": "VASP 6.6.1, with our DFT code for the band gap and the permittivities, and pydefect 0.10.1 for the correction"}, "notes": ["Charges from +1 to −1 were calculated, in a supercell of 48 atoms whose images lie 11.3 Å apart. There, at one mean-value k-point, away from Γ, VASP relaxed seven defect structures with PBEsol, and then, with r²SCAN+rVV10, the best at each charge that the defect held. A relaxation stops, often at its first step in the second functional, once it is predicted to gain under 4 meV more in the first or 8 meV in the second, and that gain is counted. One that runs out of steps may have up to 50 meV left. The size correction (after Kumagai and Oba) uses a static permittivity of 5.9 to 9.5 by axis.", "A shallow level's depth isn't the hybrid's own, since the model takes its mass and permittivity from the study in r²SCAN.", "The remaining notes are on the crystal's structure and ground state.", "The gap in r²SCAN+rVV10 is typically 20 to 30% too narrow, by our tests.", "With spin–orbit coupling a gap in r²SCAN+rVV10 is usually too narrow, so it needn't be nearer the real one than the gap without."], "caution": "Some of these results are doubtful; see the notes after them.", "values": {"host_band_gap_eV": 2.03, "stable_charges": [0, -1], "transition_levels": [{"charges": "0/-1", "above_valence_band_eV": 0.07, "below_conduction_band_eV": 1.97, "kind": "shallow acceptor"}]}, "structure": {"cell": {"a": 6.598, "b": 9.407, "c": 6.189}, "sites": [["Au", "4c", 0, 0, 0], ["Al", "4b", 0.5, 0, 0.25], ["Se", "8j", 0.1911, 0.3551, 0]], "relaxed_in": "r²SCAN+rVV10", "starting_structure": "a guess, made by putting other elements into another crystal's structure, and relaxing or resizing it with learned potentials"}, "ground_state": {"method": "r²SCAN+rVV10", "program": "our DFT code", "energy_above_hull_meV_per_atom": 1, "magnetic_order": "none"}, "notes_on_the_results": {"notes": ["VASP then ran HSE06 on two of the defect's structures and on the perfect cell, with the atoms held. Those are the states that were stable in r²SCAN or might become so, and the hybrid hasn't tested any other charge. The valence-band top is the perfect cell's highest level, moved by r²SCAN's step from its k-point to the true top, and the gap of 2.0 eV is HSE06's by our DFT code. These values leave out spin–orbit coupling, which narrows the ground state's gap by 0.13 eV.", "As the Fermi level rises through the gap, the defect's charge goes from 0 to −1. (0/−1) is shallow: no deeper state of its hole was found, and a hydrogen-like model with a calculated band mass of 0.31 free-electron masses binds it by roughly 0.066 eV. No positive state was found to be stable in the gap.", "Counting from the valence-band top, the study from r²SCAN+rVV10's energies, in the same gap, has (0/−1) shallow, about 0.066 eV from the valence-band top by a hydrogen-like model.", "At a charge of −1, its 2 nearest Se (at first 2.45 Å away) move about 0.15 Å inwards.", "In HSE06 some of the charge is in a band at a charge of 0, so that state is left out.", "These further numbers aren't settled. A state at a charge of 0 isn't counted, since some of the charge is in a band. If it is counted, then by HSE06's own states, at 0 and −1, (0/−1) lies 0.39 eV inside the valence band. The energy of so spread a hole depends on the cell. At its one k-point, the perfect crystal's highest filled level lies 0.68 eV below the valence-band top, and the hole gains up to 0.11 eV by exchange with itself.", "The remaining notes are on the crystal's structure and ground state.", "Only estimates put some other structures of this formula higher, so one may still be lower. They rest partly on a stored DFT result in our DFT code's r²SCAN+D4, shifted by a fit to the scale of our DFT code's r²SCAN+rVV10, and partly on a structure that a learned potential relaxed, and DFT didn't."], "on_the_method": {"known_error": "This sort of defect wasn't checked systematically, but donors' levels deeper than 0.1 eV were 0.3 eV from measured ones on average, and anion vacancies' 0.5 eV."}}, "run_times": {"this_property": ["Our DFT code, r²SCAN single point, 2 runs (8 atoms): 5 s (48 k-points) and 9 s (192 k-points) on 4 vCPUs (AMD EPYC).", "Our DFT code, r²SCAN single point with band energies, 5 runs (8 atoms, 48 k-points): from 5 s (bands at 7 k-points) to 16 s (bands at 76 k-points) on 4 vCPUs (AMD EPYC), summing to 38 s.", "Our DFT code, HSE06 single point with band energies (8 atoms, 48 k-points, bands at 2 k-points): 20 s on 16 vCPUs (AMD EPYC).", "Our DFT code, r²SCAN single point with band energies (8 atoms, 5×5×5 k-mesh, bands at 4 k-points): 9 s on 4 vCPUs (Intel Xeon).", "Our DFT code, r²SCAN DFPT Γ-point phonons, permittivity and Born charges with their ground state (8 atoms, 72 k-points, further k-points of its own for the field's response): 40 s on 16 vCPUs (Intel Xeon).", "pydefect, finite-size charge corrections, 8 runs: 2 to 3 s each on 4 vCPUs, summing to 20 s.", "Its runs, timed or not, include those on the perfect crystal, and the semilocal search for the defect's structures."]}}